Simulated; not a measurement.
{"formula": "RbBr", "space_group": "Fm-3m", "property": "the elastic constants, and the bulk, shear and Young's moduli, in a hybrid", "method": {"name": "small strains in a hybrid, starting from the crystal as relaxed in r²SCAN0", "program": "dft", "run_in": "r²SCAN0", "as_run": ["The DFT code strained the relaxed crystal in r²SCAN0. Its stresses are corrected for a coarse k-mesh by runs of r²SCAN."], "in_general": "The crystal is strained slightly along each independent direction, in the hybrid that relaxed it and its own magnetic order. Each cell's atoms are relaxed on a coarse k-mesh, and r²SCAN's change of stress on a fine one corrects for that, except in a magnetic or correlated insulator, or where a strain nearly closes r²SCAN's gap. The moduli are Hill's means at 0 K. The DFT code relaxes the crystal and each strained cell's atoms, and gives the stresses. Our own scripts combine them and fit the constants."}, "notes": ["The DFT code strained the relaxed crystal in r²SCAN0. Its stresses are corrected for a coarse k-mesh by runs of r²SCAN."], "caution": "Some of these results are doubtful; see the notes after them.", "structure": {"cell": {"a": 6.91}, "sites": [["Rb", "4a", 0, 0, 0], ["Br", "4b", 0.5, 0.5, 0.5]], "relaxed_in": "r²SCAN0", "starting_structure": "a measured one from the Crystallography Open Database"}, "values": {"bulk_modulus_in_GPa": 14, "shear_modulus_in_GPa": 7, "Young's_modulus_in_GPa": 18}, "notes_on_the_results": {"notes": ["Elastic constants in GPa (atoms relaxed under strains of about 1%): C₁₁ = 34.8, C₁₂ = 4.0, C₄₄ = 4.1.", "A polycrystal, by Hill's mean: bulk modulus 14.3 GPa, shear modulus 7.2 GPa, Young's modulus 18.5 GPa, Poisson's ratio 0.28. The crystal is so anisotropic that the mean is only a rough guide, since Reuss's and Voigt's bounds put the shear modulus between 5.8 and 8.6 GPa.", "Held at the hybrid's lattice and not its own, and with its atoms relaxed, r²SCAN gives a bulk modulus of 14.6 GPa and a shear modulus of 7.2 GPa."]}, "run_times": {"this_calculation": ["r²SCAN relaxation in a fixed cell for the elastic constants, 3 runs (2 atoms, 6×6×6 k-mesh, 1 step): 2 to 4 s each on 4 vCPUs (AMD EPYC), summing to 9 s.", "r²SCAN0 relaxation in a fixed cell for the elastic constants, 2 runs (2 atoms, 4×4×4 k-mesh, 1 step): 6 to 8 s each on 16 vCPUs.", "r²SCAN single point for the elastic constants, 4 runs (2 atoms): from 1 s to 4 s (both of those: 4×4×4 k-mesh) on 4 vCPUs (AMD EPYC), summing to 8 s.", "Together these used 4.9 vCPU-minutes."]}}